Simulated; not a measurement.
{"formula": "La3Cu3Sb4", "space_group": "I-43d", "property": "core-level shift in X-ray photoemission", "of": {"line": "La 3d", "reference": "fcc lanthanum, in space group 225"}, "method": {"name": "r²SCAN without spin–orbit coupling, with a core electron taken out of one atom in a supercell of 40 atoms, and the valence electrons relaxed (ΔSCF). Our own script subtracts the reference crystal's result", "program": "VASP 6.6.1, with our DFT code and pydefect 0.10.1 for a charged supercell's images", "known_error": "We have set no line of La against a measurement, and it may miss by more than other elements' did. In our tests on 31 lines of mostly covalent crystals with a gap and no oxygen or halogen, it missed the measured shifts by 0.3 eV on average, usually too high, and by about 0.9 in diamond, AlN and ZnS, while in ionic oxides most shifts were about 1 eV too high."}, "notes": ["The hole leaves the supercell charged. The screening part includes a correction of +0.10 eV for its periodic images, with the electrons' permittivity of 21.7 that our DFT code gives in r²SCAN.", "Counted from the valence band's top, as the known error's measurements of such crystals are too, a shift tells as much of that top as of the atom's charge. Counted from the Fermi level, as most spectra are, the line would lie higher by up to that top's real distance from the conduction band. The top is r²SCAN's, whose error differs between kinds of state, so a small shift between two crystals with unlike tops may be the functional's.", "A real line of La is often split, since a hole can change the filling of the f shell or couple to it, and this gives only one energy for it. The shell needn't screen the hole here as it does in the reference, which can itself shift the line by 1 eV or more. In our tests, a second code's shift was 0.7 eV lower than VASP's for La in LaN, and 1.2 for Ce in CeO₂.", "If the valence band's top is mainly of the p states of Sb, spin–orbit coupling would raise it, and the shift with it, by tenths of an eV.", "A positive shift is a higher binding energy than the reference's. The initial-state part is from the level's depth in the ground state, and the screening part is positive where the hole is screened less well than in the reference. Satellites, vibrations and surfaces are left out.", "The level's depth is from the crystal's own cell, and the screening part from two runs of the supercell with the same settings, with the hole and without. There the hole's atom is a species of its own, and the others may have softer PAW files.", "The reference was calculated at its structure as relaxed in r²SCAN."], "caution": "Some of these results are doubtful; see the notes after them.", "structure": {"cell": {"a": 9.888}, "sites": [["La", "12a", 0.375, 0, 0.25], ["Cu", "12b", 0.875, 0, 0.25], ["Sb", "16c", 0.0779, 0.0779, 0.0779]], "relaxed_in": "r²SCAN", "starting_structure": "a calculated one from the Materials Project"}, "values": {"binding_energy_shift_eV": 0.42, "initial_state_part_eV": -0.35, "screening_part_eV": 0.77, "counted_from": "the valence band's top", "reference_counted_from": "the Fermi level"}, "ground_state": {"method": "r²SCAN", "program": "our DFT code", "energy_above_hull_meV_per_atom": 0, "magnetic_order": "none"}, "notes_on_the_results": {"notes": ["Only the shift is given, since we have no measured line of the reference to set a scale.", "In r²SCAN, whose gaps are usually too narrow, the hole pulls an empty level down to the valence band, and 0.1 electrons fall into it. That makes the energy less sure than usual. If a real hole does so too, its line has satellites, and this is the energy of its best screened part.", "The remaining notes are on the crystal's structure and ground state.", "The ground state's band edges weren't searched for again with spin–orbit coupling, so its gap with that may be too wide.", "In r²SCAN, a gap as narrow as this crystal's is often half the real one, or less."]}, "run_times": {"this_property": ["Our DFT code, r²SCAN DFPT permittivity and Born charges with their ground state (20 atoms, 4×4×4 k-mesh, 5×5×5 k-mesh for the density and further k-points of its own for the field's response): 81 s on 16 vCPUs (AMD EPYC).", "pydefect, image-charge correction: 2 s on 4 vCPUs (AMD EPYC).", "Its runs, timed or not, include those on its reference."]}}